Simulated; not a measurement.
{"formula": "BaCuS3", "space_group": "P2_1", "property": "band gap", "method": {"name": "HSE06, without phonons or spin–orbit coupling", "program": "dft", "known_error": "In our tests HSE06 closed several narrow gaps, of up to 0.3 eV, and an optical one of 0.75 eV. A zero can also be false where the real crystal has a lower symmetry."}, "notes": ["The calculation keeps the crystal's symmetry, so it could miss a gap that needs orbitals or charges to order, or atoms to pair."], "structure": {"cell": {"a": 4.926, "b": 6.29, "c": 7.888, "beta": 100.91}, "sites": [["Ba", "2a", 0.2556, 0, 0.2573], ["Cu", "2a", 0.4536, -0.0016, 0.845], ["S", "2a", 0.0984, 0.8928, 0.6399], ["S", "2a", 0.3008, 0.5041, 0.3764], ["S", "2a", 0.2991, 0.3035, 0.9419]], "relaxed_in": "r²SCAN+rVV10", "starting_structure": "a calculated one from the Alexandria database"}, "values": {"band_gap_eV": 0.0}, "ground_state": {"method": "r²SCAN+rVV10", "program": "dft", "energy_above_hull_meV_per_atom": 64, "band_gap_eV": 0.0, "magnetic_order": "none"}, "run_times": {"this_property": ["HSE06 single point with band energies (10 atoms, 72 k-points, bands at 8 k-points): 4.0 min on 16 vCPUs (AMD EPYC).", "HSE06 single point (10 atoms, 72 k-points): 2.7 min on 16 vCPUs (AMD EPYC).", "Together these used 1.8 vCPU-hours."]}}